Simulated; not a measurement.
{"formula": "ZrAgAu", "space_group": "P2_1/m", "property": "magnetic ground state among collinear orders", "method": {"name": "r²SCAN", "program": "dft", "known_error": "On metals with no moment on V to Ni or in an f shell in our tests, it told rightly whether a magnet has a net moment or is an antiferromagnet in 4 of 7, gave moments to 7 of 18 that have no magnetic order, and made weak magnets' moments several times too large. Its competing phases and elements may have used any of our builds. Put on one zero, their energies agreed within 0.13 meV per atom in nine of ten, but about one magnetic run in fifty ended in another state."}, "notes": ["The moments are spins alone, and a site's is that within a sphere whose radius is about 0.4 of its atom's shortest bond.", "The values with spin–orbit coupling rest on a further run, with no atom moved and the spins started along c. All the others leave it out.", "r²SCAN can give a metal moments that are too large, or that the real one lacks, and can choose the wrong order."], "caution": "Some of these results are doubtful; see the notes after them.", "values": {"magnetic_order": "antiferromagnetic", "kind_of_order_is_decided_in_this_method": false, "net_moment_μB_per_formula_unit": 0.0, "site_moments_μB": {"Zr": [0.29, -0.29]}, "with_spin_orbit": {"sizes_of_spin_moments_μB": {"Zr": 0.29}}, "without_it_on_the_same_k_points": {"sizes_of_spin_moments_μB": {"Zr": 0.29}}, "list_of_orders": [{"order": "the ground state's order (spins opposed in none of the Zr–Zr pairs at 3.33 Å, all at 3.82 Å, none at 4.96 Å and all at 5.08 Å)", "energy_meV_per_magnetic_atom": -0.2}, {"order": "parallel spins", "energy_meV_per_magnetic_atom": 0}, {"order": "spins opposed in none of the Zr–Zr pairs at 3.33 Å, none at 3.82 Å, all at 4.96 Å and half at 5.08 Å", "energy_meV_per_magnetic_atom": 1.1}, {"order": "spins opposed in none of the Zr–Zr pairs at 3.33 Å, all at 3.82 Å, all at 4.96 Å and half at 5.08 Å", "energy_meV_per_magnetic_atom": 8.0}]}, "structure": {"cell": {"a": 5.077, "b": 4.99, "c": 5.082, "beta": 119.09}, "sites": [["Zr", "2e", 0.02, 0.25, 0.2246], ["Ag", "2e", 0.3551, 0.25, 0.8819], ["Au", "2e", 0.6786, 0.25, 0.5409]], "relaxed_in": "r²SCAN", "starting_structure": "a calculated one from the Alexandria database"}, "ground_state": {"method": "r²SCAN", "program": "dft", "energy_above_hull_meV_per_atom": 26}, "notes_on_the_results": {"notes": ["By their coarse meshes of k-points, the list's energies can be several meV off.", "The magnetic order is undecided, since the lowest states are too close to rank with confidence. One of them has a net moment of 0.4 μB per formula unit, and the values are for another. Spins are parallel out to 3.32 Å, and opposed in all of the Zr–Zr pairs at 3.83 Å and in none at 4.96 Å. The spins form (1 0 −1) layers 1.8 to 2.6 Å apart, two up and two down.", "This is the lowest state found from 13 collinear starts. The list's distances and energies, per Zr, are from rougher runs with fewer k-points, on the structure relaxed from parallel spins. With the two compared states relaxed and with the full k-points, this state lies 0.5 meV per Zr below parallel spins. The list leaves out further states, from +22 up."]}}